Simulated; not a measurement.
{"material": "amorphous La₀.₇Al₀.₃O₀.₉₁N₀.₃₉ on monolayer MoTe₂", "family": "amorphous insulators on monolayer channels", "design": {"channel": "MoTe2", "host": "La", "guest": "Al", "share": 0.3, "nitrogen": 0.3}, "what": "one periodic stack of amorphous La₀.₇Al₀.₃O₀.₉₁N₀.₃₉ and monolayer MoTe₂, with two interfaces", "formula": "Al18La42Mo12H8N24O58Te24", "method": "A stack is periodic, with one perfect trigonal prismatic sheet of 12 formula units between the two faces of a film of the insulator. The film was melted and quenched alone by the learned potential PET-MAD, with every mass set to 25 u, and four hydrogens on each face, which extra anions balance (two H₂O in an oxide). Restraints kept it within 21 Å, the anions apart, and each hydrogen on an anion near its face. That potential, with D3's dispersion, laid the sheet on the film and set the stack's height. Then r²SCAN+rVV10 relaxed its atoms for up to about eight steps at Γ, and r²SCAN at one other k-point lined up the sheet and the film's middle by the potentials at their atoms. The insulator's edges are medians over 6 cells of the glass alone, which PET-MAD quenched and r²SCAN relaxed. They are from PBE0 with 1/ε∞ of exact exchange, in one snapshot of PET-MAD's zero-point and 300 K vibrations. The sheet is cut from the 2H crystal, as r²SCAN+rVV10 relaxes that. Its edges are the free sheet's in HSE06, each moved as spin–orbit coupling moves r²SCAN's. The code is our DFT code, but for the crystal, the spin–orbit shifts and the glass's ε∞, which are VASP's.", "check_against_measurements": {"summary": "This method failed its check, against 20 barriers for holes by photoemission on MoS₂ and WS₂ of one or more layers. A change of insulator was 1.31 eV off (root mean square), where 0.5 was allowed and predicting no change gives 1.28. The values were 1.0 eV off, and the worst, one each of TiO₂ and ZnO, 2.5 eV. Three changes of channel on silica were 0.95 eV off, against 0.57. Six conduction edges by internal photoemission were from 0.4 eV too low to 1.4 eV too high. These figures are from before hydrogen was tethered to the anions in the melt. The channel's gap, which the barrier for electrons subtracts, is unchecked, as are the density, the permittivity and the bonds.", "properties": {}}, "caveats": ["The barriers rest on the dipoles of the film's faces, which the potential and the assumed amount of hydrogen set, and the standard errors leave that out. The potential feels no long-range field, and nothing keeps a film unpolarised. So a stack's barriers are for the film's middle, between faces whose own can differ by 2 eV. An insulator that is grown on a sheet may meet it quite differently, and its screening of the sheet's gap isn't included.", "A stack has a gap if r²SCAN gives it over 0.3 eV at its one k-point. The others are averaged in, and the mean is unsound if they are the majority.", "By our own rule, a cell is partly crystallised if its cations' strongest Bragg peak is over half a perfect crystal's. Glassy ones have 0.15 to 0.4 of it, and some lie between.", "The hybrid's gaps of these glasses can miss those of real films by about 2 eV either way. Silica's is 9.9 eV against a measured 8.9 (Afanas'ev and Stesmans, 2000).", "The quick quench leaves defects in some films, such as molecules of water, or silicon with under four anions."], "this_stack": {"electron_barrier_ev": null, "hole_barrier_ev": null, "r2scan_gap_at_one_k_point_ev": 0.089}, "mean_of_all_stacks": {"electron_barrier_ev": null, "hole_barrier_ev": null, "percent_with_a_gap": 25.0}, "partly_crystallised": false, "strongest_bragg_peak_of_the_cations": 0.265, "closest_pair_across_without_hydrogen": {"atoms": "Te–O", "angstrom": 2.99}, "hydrogens_on_no_anion": 0, "oxygens_with_two_or_more_hydrogens": 0, "quench_ps": 15.3, "structure_from_learned_potential": {"lattice_angstrom": [[12.271, 0.0, 0.0], [-6.135, 10.627, 0.0], [0.0, 0.0, 26.758]], "sites_fractional": [["Mo", 0.1942, 0.6666, 0.0869], ["Te", 0.8641, 0.3355, 0.0187], ["Te", 0.862, 0.3353, 0.1508], ["Mo", 0.3641, 0.0053, 0.0876], ["Te", 0.0317, 0.6727, 0.019], ["Te", 0.0288, 0.6676, 0.1545], ["Mo", 0.2006, 0.1673, 0.0903], ["Te", 0.8632, 0.8367, 0.0208], ["Te", 0.8628, 0.8357, 0.1569], ["Mo", 0.3616, 0.5031, 0.0882], ["Te", 0.0338, 0.167, 0.026], ["Te", 0.0292, 0.17, 0.1549], ["Mo", 0.5309, 0.8359, 0.0874], ["Te", 0.1973, 0.503, 0.0192], ["Te", 0.1968, 0.5032, 0.1552], ["Mo", 0.5317, 0.335, 0.0869], ["Te", 0.1959, 0.0015, 0.0211], ["Te", 0.1977, 0.0006, 0.1561], ["Mo", 0.6994, 0.671, 0.0881], ["Te", 0.3599, 0.3344, 0.0233], ["Te", 0.3686, 0.3384, 0.1554], ["Mo", 0.8595, 0.9989, 0.0887], ["Te", 0.5302, 0.6682, 0.021], ["Te", 0.5304, 0.6678, 0.1541], ["Mo", 0.6938, 0.1684, 0.0855], ["Te", 0.363, 0.8357, 0.0211], ["Te", 0.361, 0.8358, 0.1532], ["Mo", 0.8664, 0.5048, 0.0854], ["Te", 0.5272, 0.1681, 0.0185], ["Te", 0.5313, 0.1697, 0.1548], ["Mo", 0.0288, 0.8361, 0.0885], ["Te", 0.698, 0.5053, 0.02], ["Te", 0.7002, 0.5014, 0.153], ["Mo", 0.0328, 0.34, 0.0873], ["Te", 0.6958, 0.0011, 0.0194], ["Te", 0.696, 0.0056, 0.1537], ["N", 0.3567, 0.2279, 0.8582], ["Al", 0.4854, 0.609, 0.5149], ["O", 0.4859, 0.1572, 0.3344], ["N", 0.3507, 0.5579, 0.4645], ["O", 0.2662, 0.0608, 0.4462], ["N", 0.7217, 0.7068, 0.3516], ["N", 0.5848, 0.5252, 0.8433], ["O", 0.5708, 0.1655, 0.6521], ["N", 0.8662, 0.3676, 0.5563], ["O", 0.9019, 0.837, 0.5262], ["O", 0.1574, 0.0558, 0.7987], ["O", 0.724, 0.1262, 0.3715], ["N", 0.6251, 0.7714, 0.5209], ["O", 0.1002, 0.3404, 0.5326], ["La", 0.7499, 0.7045, 0.4664], ["La", 0.0518, 0.9633, 0.459], ["N", 0.1214, 0.5701, 0.5088], ["N", 0.6384, 0.5035, 0.7119], ["La", 0.9383, 0.8536, 0.3296], ["O", 0.817, 0.9708, 0.8872], ["La", 0.5401, 0.3368, 0.6526], ["N", 0.8041, 0.2113, 0.8656], ["La", 0.162, 0.6733, 0.8128], ["Al", 0.0369, 0.6578, 0.5189], ["La", 0.8269, 0.4009, 0.2708], ["O", 0.1051, 0.474, 0.6151], ["La", 0.5189, 0.6638, 0.2943], ["O", 0.9528, 0.558, 0.8271], ["O", 0.1273, 0.8238, 0.5045], ["O", 0.5472, 0.954, 0.723], ["N", 0.8843, 0.3463, 0.4399], ["N", 0.0597, 0.4987, 0.7334], ["N", 0.9806, 0.6455, 0.5854], ["O", 0.1907, 0.1693, 0.5468], ["La", 0.6472, 0.9743, 0.8495], ["Al", 0.8515, 0.1368, 0.3314], ["La", 0.8454, 0.5371, 0.7452], ["La", 0.7521, 0.6579, 0.6436], ["Al", 0.1188, 0.1918, 0.3797], ["O", 0.8241, 0.7104, 0.7981], ["La", 0.3572, 0.9749, 0.4968], ["O", 0.0896, 0.0368, 0.371], ["N", 0.3901, 0.8024, 0.5031], ["Al", 0.8484, 0.4816, 0.5962], ["O", 0.8357, 0.1904, 0.7402], ["O", 0.6657, 0.3422, 0.4877], ["La", 0.3901, 0.384, 0.439], ["La", 0.9748, 0.6134, 0.3943], ["La", 0.3299, 0.0276, 0.8215], ["N", 0.5516, 0.8163, 0.3567], ["O", 0.5432, 0.8411, 0.2512], ["La", 0.2846, 0.9908, 0.3638], ["La", 0.1338, 0.3608, 0.2887], ["N", 0.0082, 0.2402, 0.3586], ["La", 0.3552, 0.9774, 0.6716], ["O", 0.384, 0.5173, 0.6627], ["O", 0.304, 0.7823, 0.6455], ["La", 0.8055, 0.1088, 0.4474], ["O", 0.2103, 0.2164, 0.2647], ["O", 0.7278, 0.8955, 0.7868], ["O", 0.7871, 0.9035, 0.4287], ["La", 0.3825, 0.7475, 0.4107], ["O", 0.1631, 0.6058, 0.3798], ["La", 0.6799, 0.1476, 0.5837], ["O", 0.373, 0.5958, 0.564], ["La", 0.9381, 0.1652, 0.9131], ["O", 0.4426, 0.8349, 0.8256], ["La", 0.4929, 0.3554, 0.7844], ["La", 0.9511, 0.3178, 0.6692], ["Al", 0.2121, 0.2131, 0.8255], ["O", 0.1384, 0.2267, 0.447], ["Al", 0.688, 0.2614, 0.8527], ["O", 0.1473, 0.9488, 0.673], ["O", 0.1281, 0.2945, 0.6785], ["O", 0.8186, 0.9765, 0.3283], ["O", 0.2678, 0.3135, 0.3589], ["Al", 0.4286, 0.83, 0.7604], ["O", 0.3217, 0.2339, 0.6373], ["N", 0.5416, 0.4095, 0.3807], ["N", 0.8031, 0.1933, 0.2757], ["O", 0.8946, 0.5746, 0.4818], ["La", 0.1966, 0.6847, 0.2914], ["La", 0.1859, 0.1514, 0.7128], ["O", 0.7189, 0.3448, 0.793], ["O", 0.9395, 0.0822, 0.5089], ["O", 0.582, 0.9184, 0.5923], ["O", 0.9487, 0.7867, 0.4127], ["O", 0.9623, 0.9767, 0.7298], ["Al", 0.5949, 0.4002, 0.5301], ["N", 0.9307, 0.7091, 0.6907], ["O", 0.6933, 0.4636, 0.5861], ["Al", 0.3154, 0.1653, 0.5779], ["La", 0.2594, 0.4776, 0.7366], ["N", 0.2891, 0.3194, 0.7691], ["O", 0.4691, 0.2622, 0.5568], ["Al", 0.6731, 0.5367, 0.3423], ["O", 0.948, 0.808, 0.8932], ["La", 0.4625, 0.7293, 0.6446], ["La", 0.4199, 0.2995, 0.3068], ["N", 0.5879, 0.4937, 0.2792], ["O", 0.0763, 0.7735, 0.3265], ["O", 0.8206, 0.1131, 0.6274], ["La", 0.2532, 0.3886, 0.6059], ["N", 0.793, 0.4794, 0.3458], ["La", 0.8055, 0.9375, 0.5676], ["La", 0.1016, 0.4242, 0.4325], ["O", 0.8372, 0.4339, 0.6602], ["Al", 0.5493, 0.8703, 0.5272], ["La", 0.779, 0.98, 0.7038], ["La", 0.9654, 0.3326, 0.8064], ["La", 0.8028, 0.5909, 0.8685], ["La", 0.656, 0.294, 0.3962], ["Al", 0.9857, 0.8748, 0.6907], ["O", 0.348, 0.874, 0.315], ["O", 0.3955, 0.9423, 0.4153], ["La", 0.9347, 0.9361, 0.8222], ["O", 0.3017, 0.5603, 0.2951], ["N", 0.0631, 0.207, 0.8456], ["Al", 0.0411, 0.4388, 0.5535], ["Al", 0.8332, 0.4054, 0.4918], ["O", 0.2902, 0.8449, 0.7525], ["La", 0.626, 0.6739, 0.771], ["N", 0.2063, 0.5062, 0.8368], ["O", 0.4209, 0.1521, 0.7369], ["Al", 0.7111, 0.8508, 0.3699], ["O", 0.643, 0.0343, 0.5055], ["Al", 0.093, 0.2052, 0.511], ["La", 0.5629, 0.9953, 0.3124], ["La", 0.6305, 0.1673, 0.7401], ["O", 0.4231, 0.6918, 0.7392], ["O", 0.0285, 0.4804, 0.2742], ["N", 0.5508, 0.5065, 0.5029], ["La", 0.0972, 0.6468, 0.664], ["O", 0.2934, 0.0135, 0.5824], ["Al", 0.292, 0.6337, 0.5149], ["O", 0.1795, 0.84, 0.8627], ["O", 0.6631, 0.768, 0.6806], ["La", 0.0655, 0.8688, 0.5846], ["La", 0.4915, 0.377, 0.9096], ["O", 0.9075, 0.8916, 0.6339], ["O", 0.6636, 0.3574, 0.8945], ["O", 0.5572, 0.1158, 0.8288], ["H", 0.1886, 0.1711, 0.2337], ["H", 0.8187, 0.1654, 0.2418], ["H", 0.6313, 0.5285, 0.2458], ["H", 0.5247, 0.8456, 0.2167], ["H", 0.2937, 0.5705, 0.85], ["H", 0.1928, 0.4234, 0.8518], ["H", 0.9448, 0.8418, 0.9253], ["H", 0.1049, 0.8314, 0.8796]]}, "structure_after_r2scan": {"lattice_angstrom": [[12.271, 0.0, 0.0], [-6.135, 10.627, 0.0], [0.0, 0.0, 26.758]], "sites_fractional": [["Mo", 0.1895, 0.6406, 0.0856], ["Te", 0.8754, 0.3249, 0.0228], ["Te", 0.8722, 0.3255, 0.1457], ["Mo", 0.374, 0.0094, 0.0867], ["Te", 0.0431, 0.6623, 0.0148], ["Te", 0.04, 0.6575, 0.156], ["Mo", 0.194, 0.1409, 0.0902], ["Te", 0.8736, 0.8247, 0.0257], ["Te", 0.8737, 0.8243, 0.1492], ["Mo", 0.3736, 0.5063, 0.0871], ["Te", 0.0456, 0.1563, 0.0212], ["Te", 0.0353, 0.1568, 0.1571], ["Mo", 0.5569, 0.8253, 0.0858], ["Te", 0.2074, 0.4902, 0.0161], ["Te", 0.2071, 0.4913, 0.1568], ["Mo", 0.558, 0.3245, 0.0855], ["Te", 0.207, 0.9929, 0.0171], ["Te", 0.208, 0.9882, 0.1588], ["Mo", 0.6927, 0.6438, 0.0866], ["Te", 0.3709, 0.3218, 0.0285], ["Te", 0.3798, 0.3264, 0.1492], ["Mo", 0.8709, 0.0036, 0.0868], ["Te", 0.5399, 0.6562, 0.0161], ["Te", 0.5411, 0.659, 0.1559], ["Mo", 0.6919, 0.1433, 0.0846], ["Te", 0.3737, 0.8258, 0.0246], ["Te", 0.372, 0.824, 0.1455], ["Mo", 0.8768, 0.5083, 0.0844], ["Te", 0.5391, 0.1574, 0.0146], ["Te", 0.5434, 0.159, 0.1564], ["Mo", 0.0559, 0.8255, 0.0869], ["Te", 0.708, 0.4942, 0.0155], ["Te", 0.7108, 0.4911, 0.1547], ["Mo", 0.0553, 0.3265, 0.0869], ["Te", 0.7079, 0.9914, 0.015], ["Te", 0.7062, 0.993, 0.1558], ["N", 0.3515, 0.2342, 0.8615], ["Al", 0.485, 0.6103, 0.5153], ["O", 0.4903, 0.1648, 0.3351], ["N", 0.3479, 0.5527, 0.4657], ["O", 0.275, 0.0679, 0.4448], ["N", 0.7202, 0.7102, 0.3502], ["N", 0.5781, 0.5264, 0.8444], ["O", 0.5645, 0.1732, 0.6519], ["N", 0.8647, 0.3683, 0.5579], ["O", 0.9038, 0.8456, 0.5264], ["O", 0.1517, 0.061, 0.8032], ["O", 0.7219, 0.1285, 0.3708], ["N", 0.6228, 0.7742, 0.5215], ["O", 0.1003, 0.3422, 0.5337], ["La", 0.7497, 0.7096, 0.4667], ["La", 0.0588, 0.97, 0.4599], ["N", 0.1173, 0.5685, 0.5086], ["N", 0.6353, 0.502, 0.714], ["La", 0.9385, 0.8562, 0.3324], ["O", 0.816, 0.9766, 0.8865], ["La", 0.5274, 0.344, 0.652], ["N", 0.7977, 0.2148, 0.8677], ["La", 0.1649, 0.6799, 0.8138], ["Al", 0.034, 0.6573, 0.5196], ["La", 0.8274, 0.4047, 0.2713], ["O", 0.1056, 0.4773, 0.6159], ["La", 0.5258, 0.6702, 0.2928], ["O", 0.9552, 0.5572, 0.8294], ["O", 0.1245, 0.8221, 0.5032], ["O", 0.5513, 0.9648, 0.7282], ["N", 0.8776, 0.3437, 0.4409], ["N", 0.0591, 0.5037, 0.7349], ["N", 0.9782, 0.6474, 0.5857], ["O", 0.1781, 0.158, 0.5459], ["La", 0.6454, 0.9795, 0.8454], ["Al", 0.8502, 0.1391, 0.3311], ["La", 0.844, 0.5424, 0.745], ["La", 0.7502, 0.6612, 0.6432], ["Al", 0.118, 0.1944, 0.3805], ["O", 0.8198, 0.708, 0.7982], ["La", 0.3544, 0.9677, 0.4947], ["O", 0.0944, 0.0422, 0.3703], ["N", 0.3864, 0.7961, 0.5029], ["Al", 0.8463, 0.4835, 0.597], ["O", 0.829, 0.1959, 0.7414], ["O", 0.6606, 0.3385, 0.4897], ["La", 0.3908, 0.381, 0.4413], ["La", 0.9774, 0.6178, 0.3974], ["La", 0.3247, 0.0292, 0.8216], ["N", 0.5479, 0.8153, 0.3553], ["O", 0.5572, 0.8503, 0.2453], ["La", 0.2841, 0.9932, 0.3611], ["La", 0.1378, 0.372, 0.2917], ["N", 0.0065, 0.2409, 0.3586], ["La", 0.3521, 0.9837, 0.6711], ["O", 0.3882, 0.5115, 0.6634], ["O", 0.3037, 0.7856, 0.6483], ["La", 0.7941, 0.1037, 0.4482], ["O", 0.2246, 0.2461, 0.2594], ["O", 0.725, 0.8934, 0.7869], ["O", 0.7859, 0.9079, 0.4267], ["La", 0.38, 0.7351, 0.4115], ["O", 0.1592, 0.5979, 0.3786], ["La", 0.6731, 0.1494, 0.5841], ["O", 0.3704, 0.5929, 0.5647], ["La", 0.9351, 0.1723, 0.9114], ["O", 0.4373, 0.8384, 0.8261], ["La", 0.492, 0.3572, 0.7851], ["La", 0.9475, 0.32, 0.6694], ["Al", 0.2086, 0.2201, 0.8278], ["O", 0.1325, 0.2232, 0.4481], ["Al", 0.6802, 0.264, 0.8556], ["O", 0.1436, 0.9487, 0.6734], ["O", 0.1248, 0.2963, 0.6811], ["O", 0.8139, 0.9779, 0.3263], ["O", 0.2668, 0.3188, 0.3607], ["Al", 0.426, 0.8361, 0.7605], ["O", 0.3086, 0.2235, 0.6371], ["N", 0.5447, 0.4164, 0.3805], ["N", 0.8018, 0.1965, 0.2754], ["O", 0.89, 0.5728, 0.4831], ["La", 0.1976, 0.6905, 0.294], ["La", 0.1822, 0.1516, 0.7153], ["O", 0.7181, 0.3529, 0.7972], ["O", 0.9296, 0.0882, 0.5099], ["O", 0.5782, 0.9194, 0.5933], ["O", 0.9492, 0.7913, 0.4141], ["O", 0.9598, 0.9778, 0.731], ["Al", 0.5939, 0.4039, 0.5306], ["N", 0.9238, 0.7124, 0.6903], ["O", 0.6901, 0.4633, 0.5871], ["Al", 0.3083, 0.1633, 0.5765], ["La", 0.2564, 0.4787, 0.7375], ["N", 0.2879, 0.322, 0.7709], ["O", 0.4579, 0.2752, 0.5565], ["Al", 0.6779, 0.5415, 0.3422], ["O", 0.9333, 0.8005, 0.8966], ["La", 0.4584, 0.7273, 0.6439], ["La", 0.4242, 0.3076, 0.3093], ["N", 0.5971, 0.4961, 0.2778], ["O", 0.0838, 0.7806, 0.3303], ["O", 0.814, 0.1165, 0.6294], ["La", 0.2482, 0.3857, 0.6078], ["N", 0.7996, 0.4865, 0.346], ["La", 0.8031, 0.9408, 0.5693], ["La", 0.0937, 0.4168, 0.4336], ["O", 0.8411, 0.4419, 0.6611], ["Al", 0.5446, 0.8703, 0.5285], ["La", 0.7749, 0.9848, 0.705], ["La", 0.9561, 0.3463, 0.807], ["La", 0.7981, 0.5856, 0.8674], ["La", 0.6603, 0.2978, 0.3963], ["Al", 0.9823, 0.8785, 0.6904], ["O", 0.3484, 0.8928, 0.2997], ["O", 0.3788, 0.9226, 0.4103], ["La", 0.9284, 0.9303, 0.8225], ["O", 0.3104, 0.5717, 0.2933], ["N", 0.0619, 0.2229, 0.8459], ["Al", 0.0393, 0.4394, 0.5545], ["Al", 0.8288, 0.4035, 0.4933], ["O", 0.2884, 0.8527, 0.7537], ["La", 0.621, 0.6739, 0.7694], ["N", 0.208, 0.5126, 0.8374], ["O", 0.4087, 0.1518, 0.7381], ["Al", 0.7092, 0.8538, 0.3686], ["O", 0.6269, 0.0336, 0.5058], ["Al", 0.0857, 0.2043, 0.512], ["La", 0.5617, 0.9962, 0.3115], ["La", 0.6282, 0.1787, 0.7397], ["O", 0.4167, 0.6966, 0.7384], ["O", 0.0326, 0.4873, 0.267], ["N", 0.5558, 0.5134, 0.502], ["La", 0.0954, 0.6498, 0.6643], ["O", 0.2943, 0.0147, 0.5799], ["Al", 0.2871, 0.6277, 0.5155], ["O", 0.1707, 0.8436, 0.8636], ["O", 0.6596, 0.7717, 0.6801], ["La", 0.0635, 0.871, 0.5842], ["La", 0.4836, 0.3872, 0.9098], ["O", 0.9072, 0.8977, 0.6343], ["O", 0.6548, 0.3594, 0.8977], ["O", 0.55, 0.123, 0.8299], ["H", 0.2029, 0.1927, 0.2305], ["H", 0.8194, 0.1714, 0.2412], ["H", 0.6452, 0.5407, 0.2462], ["H", 0.4865, 0.8329, 0.2242], ["H", 0.299, 0.5698, 0.849], ["H", 0.1855, 0.4254, 0.851], ["H", 0.9151, 0.8389, 0.9244], ["H", 0.0972, 0.8342, 0.8816]]}, "definitions": "The barrier for holes is the channel's valence edge less the insulator's, and that for electrons is the insulator's conduction edge less the channel's. By our own rule, the glass's valence edge passes over one filled level for every 20 anions, which in oxides usually puts it 0.2 to 0.7 eV under the highest, and with nitrogen can put it further. Its conduction edge passes over up to as many empty levels that are spread over fewer than ten atoms.", "notes_on_the_results": {"why_null": "Most of this design's stacks have no gap, so charge can cross their interfaces and pin the line-up. The mean barriers are left null, as are those of each stack with no gap."}, "run_times": ["r²SCAN and HSE06 on the channel in our DFT code, 2 runs (3 to 12 atoms): 17 to 235 s each on 16 vCPUs (AMD EPYC, Intel Xeon).", "melt, quench and vibrations of the glass with PET-MAD, 6 runs (99 atoms): 1,739 to 2,345 s each on 4 vCPUs (AMD EPYC).", "r²SCAN relaxation of the glass in our DFT code, 6 runs (99 atoms): 188 to 431 s each on 16 vCPUs (AMD EPYC).", "levels of the glass in our DFT code, once with HSE06 and twice with dielectric-dependent PBE0, 6 runs (99 atoms): 230 to 363 s each on 16 vCPUs (AMD EPYC).", "melt and quench of the film with PET-MAD, 16 runs (150 atoms): 1,892 to 2,724 s each on 4 vCPUs (AMD EPYC).", "relaxation of the sheet on the film with PET-MAD and D3, 16 runs (186 atoms): 389 to 907 s each on 4 vCPUs (AMD EPYC).", "r²SCAN+rVV10 relaxation of the stack in our DFT code, 16 runs (186 atoms): 154 to 288 s each on 16 vCPUs (AMD EPYC, Intel Xeon)."]}